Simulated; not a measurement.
{"formula": "ZrH2Cl3", "space_group": "P6_3/mmc", "property": "Bader charges", "method": {"name": "r²SCAN+rVV10, with Bader's analysis of the density", "program": "our DFT code", "known_error": "In our tests on over 100 crystals, our DFT code's and VASP's mean charges of an element differed by 0.01 e in the median, and by about 0.3 e at most, in perchlorates, where our DFT code's match a calculation with all the electrons."}, "notes": ["A Bader charge is not an oxidation state: in a salt it's usually smaller, and in an alloy it also counts how the atoms share the space.", "Our own script averages the atoms' charges, and gives any maximum of the density on a bond between two like atoms of a non-metal or metalloid to those atoms.", "Electrons between the atoms, as in an electride, count as an atom's unless the density has a maximum there.", "The remaining notes are on the crystal's structure and ground state.", "Without a U, r²SCAN+rVV10 can turn an insulating oxide or halide with moments into a metal.", "r²SCAN+rVV10 can give a metal moments that are too large, or that the real one lacks, and can choose the wrong order."], "values": {"mean_charges_e": {"Zr": 1.99, "H": 0.0, "Cl": -0.66}, "mean_basin_volumes_Å3": {"Zr": 13.0, "H": 10.4, "Cl": 32.4}}, "structure": {"cell": {"a": 7.159, "c": 6.007}, "sites": [["Zr", "2a", 0, 0, 0], ["H", "4f", "1/3", "2/3", 0.188], ["Cl", "6h", 0.8344, 0.6688, 0.25]], "relaxed_in": "r²SCAN+rVV10", "starting_structure": "a calculated one from the Alexandria database"}, "ground_state": {"method": "r²SCAN+rVV10", "program": "our DFT code", "energy_above_hull_meV_per_atom": 39, "magnetic_order": "ferromagnetic", "kind_of_order_is_decided_in_this_method": false}, "run_times": {"this_property": ["Our DFT code, r²SCAN+rVV10 single point with Bader charges (12 atoms, 392 k-points, spin-polarised): 22 s on 16 vCPUs (Intel Xeon)."]}}